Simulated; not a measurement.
{"formula": "RbZn4Sb3O12", "space_group": "R3", "property": "spin–orbit splittings at the band edges", "method": {"name": "r²SCAN with spin–orbit coupling", "program": "dft", "known_error": "In our tests on 11 semiconductors with no atom heavier than tellurium, r²SCAN's split-off energies were typically 5% under the measured ones (in Carrier and Wei, arXiv:cond-mat/0403409), while its gaps are usually too narrow, and its spin splittings have had only one test against measurement (Sakano et al., arXiv:1205.3005)."}, "notes": ["The bands, and so the gap, were made self-consistent with spin–orbit coupling, with no atom moved.", "Coordinates of k are in the reciprocal axes of the conventional cell.", "The remaining notes are on the crystal's structure and ground state.", "The gap of an oxide of Zn, Cd, In or tetravalent Sn in r²SCAN is often half the real one."], "values": {"r²SCAN_gap_without_the_coupling_eV": 2.46, "r²SCAN_gap_with_the_coupling_eV": 2.46, "valence_top_at": "near k = (0.54, 0.38, 0.04)", "conduction_bottom_at": "Γ", "valence_spin_splitting_meV": 5, "valence_spin_splitting_coefficient_α_eV_Å": "under 0.05", "conduction_spin_splitting_meV": 0, "conduction_spin_splitting_coefficient_α_eV_Å": "under 0.05"}, "structure": {"cell": {"a": 10.936, "c": 7.319}, "sites": [["Rb", "3a", 0, 0, -0.0033], ["Zn", "3a", 0, 0, 0.4811], ["Zn", "9b", 0.1163, 0.3645, 0.8875], ["Sb", "9b", 0.0171, 0.5723, 0.1332], ["O", "9b", 0.0164, 0.6084, 0.636], ["O", "9b", 0.0553, 0.1816, 0.3333], ["O", "9b", 0.1235, 0.3862, 0.6205], ["O", "9b", 0.1791, 0.6942, 0.3024]], "relaxed_in": "r²SCAN", "starting_structure": "a guess, made by putting other elements into another crystal's structure, and relaxing or resizing it with learned potentials"}, "ground_state": {"method": "r²SCAN", "program": "dft", "energy_above_hull_meV_per_atom": 0, "magnetic_order": "none"}, "notes_on_the_results": {"notes": ["Without the coupling, neither edge is a threefold level that lies clear of the other bands, so no split-off energy is given.", "Spins at the valence edge: the band's two branches lie 5.0 meV apart. The edge lies 0.081 Å⁻¹ from the zone-boundary point k = (0.5, 0.5, 0), where time reversal makes them meet, and 3.8 meV higher than the band there. Near that point they have no splitting that is linear in k, or one with a coefficient under 0.05 eV Å. The fit gives about 0.043, which is too small to be resolved here.", "Spins at the conduction edge: the band's two branches lie within 1 meV of each other. Near Γ they have no splitting that is linear in k, or one with a coefficient under 0.05 eV Å."]}, "run_times": {"this_property": ["r²SCAN+SOC single point with band energies (20 atoms, 54 k-points, with a search for the band edges over many further k-points): 73 s on 16 vCPUs (Intel Xeon)."]}}